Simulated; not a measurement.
{"capacitor": "A film of wurtzite Al₀.₇₅Y₀.₂₅N (0001), 8 cation planes thick, at the polar bulk's lattice, between Si-ended CoSi₂(111) electrodes", "model": "It's a periodic stack at 0 K, which starts as one domain with abrupt, coherent interfaces, though the search may move their outermost anions. One slab of the electrode joins the film's top to the next image's bottom, which shorts the capacitor. The cell's area is 37.3 Å², each plane has 4 of the film's cations, and the electrodes are strained onto it. The alloy is one ordered arrangement, with the same composition in every layer, and its rarer cations in zigzag chains of neighbours across the film, so its gap can differ from a random alloy's. Unless a change is named, the film starts stoichiometric, in whole bilayers. Polarisation is counted from the flat, layered form's, so it points to the metal-polar face.", "method": "Plane-wave PAW DFT in VASP 6.6.1 at 520 eV, with 4 irreducible k-points, Gaussian smearing of 0.15 eV and no spin. For each face the learned potential PET-MAD proposed structures, from a basin-hopping search of the registry and the outermost atoms' places, at one orientation of the electrode. Where it found several low ones, they were ranked by three DFT steps each, in a film of 6 cation planes whose middle was held as in the bulk. The whole stack's atoms and its third cell vector were then relaxed in r²SCAN+rVV10, with PET-MAD proposing the steps. Every other method is a single point on that structure. A barrier is the distance from the Fermi level to the film's band edge, extrapolated to its outermost cations along the straight line of the electrostatic potential at its middle's atoms, whose slope is the field. In a polar (001) fluorite that line is fitted with a tail from each face, which falls to 31% a plane, so its field is the one that the middle would have without the faces' distortions. r²SCAN+rVV10's edges are those of a crystal that repeats the film's middle, on a Γ-centred mesh and without spin–orbit coupling. Each other method's edges are those, moved by its difference from r²SCAN+rVV10 in the bulk. r²SCAN+rVV10, PBEsol, LDA and RPBE, whose gaps are too small, are each self-consistent in the whole stack. The values with HSE06's edges keep r²SCAN+rVV10's potential and Fermi level in the stack. The polarisation is the Berry phase of the crystal that repeats the middle, and the displacement field adds the electrons' response to the film's field, by PBEsol's optical permittivity. A layer's offset is null where it lacks a fifth or more of the bulk's anions. A contact is a pair within 1.2 times the sum of its covalent radii, and isn't a bond where anions lie between two metals.", "known_errors": "These ideal interfaces miss our marks against measured ones, which are rough, oxidised and full of defects. Our 52 barriers with HSE06's edges are a mean of 0.6 eV (28%) off, counting three that we couldn't calculate as wholly wrong, and their changes between electrodes 0.47 eV (94%), with 71% of signs right. In GaN the Fermi level always came out too near the valence band, by up to 1.2 eV. In our own tests, HSE06 in the whole stack differed from its edges alone by a mean of 0.15 eV, and by up to 0.7 (25%). An electrode twice as thick moved two stacks' barriers by up to 0.07 eV (3%), and Quantum ESPRESSO matched VASP's PBEsol barriers to a mean of 0.01 eV (under 1%). The barriers' changes on switching also miss our mark. Eight are a mean of 0.7 eV (130%) from measured ones, which is worse than guessing no change. SrRuO₃'s screening length on BaTiO₃ is 2.1 and 3.4 times two measured ones. An electrode twice as thick moved two stacks' changes by 0.05 eV (14 and 10%). Faces of nearly the same energy can have very different barriers, and the search can miss a lower one. Between HfO₂, Hf₀.₅Zr₀.₅O₂ and ZrO₂ on one electrode, beyond the usual shift between those films, 30% of the barriers differed by over 0.25 eV (14% of their mean), and the worst by 2.5 eV, which can reverse the change on switching. So such a difference may come from the face that was found, and not from the film or electrode.", "the_film's_bulk": {"lattice": "stress-free", "atoms_in_its_cell": 16, "that_cell's_r²SCAN+rVV10_edges_A": [6.498, 6.688, 5.12], "angles_deg": [90.0, 90.0, 121.0], "gaps_eV": {"r²SCAN+rVV10": 3.31, "PBEsol": 2.75, "LDA": 2.81, "RPBE": 2.88, "TASK": 4.33, "HSE06": 4.06}, "the_polar_phase's_r²SCAN+rVV10_polarisation_across_the_film_uC_per_cm2": 114.9, "its_PBEsol_optical_permittivity": 5.39}, "the_electrodes": {"crystal": "fluorite-type CoSi₂", "face": "Si-ended CoSi₂(111)", "r²SCAN+rVV10_bulk_a_b_c_A": [5.307, 5.307, 5.307], "principal_strains_to_fit_the_film_percent": [2.9, -1.0], "atomic_planes": 9, "atoms_in_its_first_plane": {"Si": 3}}, "on_switching": {"about": "The downward state is the upward one inverted. Each polarity has its own lowest interfaces, so these include any change in their bonding or registry, which a real electrode may not follow. The effective screening length is ε₀ times the barrier's change over the displacement field's, and is negative where that bonding outweighs the imperfect screening.", "either_electrode": {"electron_barrier_with_the_polarisation_pointing_away_less_towards_it_eV": {"the_methods_agree_in_sign": "yes", "PBEsol_on_a_finer_k-mesh": -0.46}}}, "polarised_upwards": {"outcome": "It stays polar, with 101% of the bulk's polarisation across its middle.", "between_the_outermost_cation_planes_A": 18.01, "barriers_at_the_bottom_and_top_eV": {"HSE06's edges on r²SCAN+rVV10's line-up": {"for_electrons": [1.06, 1.63], "for_holes": [2.99, 2.42]}, "r²SCAN+rVV10": {"for_electrons": [0.96, 1.54], "for_holes": [2.34, 1.76]}, "PBEsol": {"for_electrons": [0.64, 1.13], "for_holes": [2.1, 1.6]}, "LDA": {"for_electrons": [0.68, 1.18], "for_holes": [2.11, 1.62]}, "RPBE": {"for_electrons": [0.72, 1.26], "for_holes": [2.14, 1.6]}, "PBEsol_on_a_finer_k-mesh": {"for_electrons": [0.67, 1.13], "for_holes": [2.07, 1.6]}}, "r²SCAN+rVV10_in_the_middle": {"upward_polarisation_of_its_structure_at_no_field_uC_per_cm2": 116.3, "upward_displacement_field_uC_per_cm2": 117.8, "strain_across_the_film_percent": 0.2}, "r²SCAN+rVV10_cation_planes_from_the_bottom": {"height_A": [0.0, 2.57, 5.13, 7.7, 10.26, 12.82, 15.39, 18.01], "cations'_offset_above_their_layer's_anions_A": [0.55, 0.59, 0.58, 0.58, 0.58, 0.58, 0.59, 0.63], "that_offset_in_the_bulk_A": [0.57, 0.57, 0.57, 0.57, 0.57, 0.57, 0.57, 0.57], "states_at_the_Fermi_level_per_eV_and_cation": [0.0088, 0.00092, 0.00011, 2.2e-05, 6.6e-05, 0.00049, 0.004, 0.037], "cations'_mean_Bader_charge_e": [2.28, 2.28, 2.28, 2.28, 2.28, 2.28, 2.28, 2.19]}, "r²SCAN+rVV10_interfaces": {"bottom": {"outermost_cations_to_the_electrode's_first_plane_A": 2.35, "that_plane's_buckling_A": 0.06, "outermost_non-metals'_heights_beyond_those_cations_A": {"N": [0.26, 0.6, 0.64, 0.71]}, "contacts_from_the_film_to_the_electrode": [{"pair": "N–Si", "per_nm2": 8.1, "shortest_and_mean_A": [1.76, 1.82]}, {"pair": "N–Co", "per_nm2": 2.7, "shortest_and_mean_A": [2.19, 2.19]}, {"pair": "Al–Si", "per_nm2": 5.4, "shortest_and_mean_A": [2.73, 2.75]}, {"pair": "Y–Si", "per_nm2": 5.4, "shortest_and_mean_A": [2.84, 3.18]}, {"pair": "Y–Co", "per_nm2": 2.7, "shortest_and_mean_A": [3.16, 3.16]}], "Bader_charge_of_the_electrode's_nearer_half_e_per_nm2": 5.02, "outermost_non-metals'_mean_Bader_charges_e": {"N": -2.23}, "search": "PET-MAD relaxed 192 structures, and DFT tried 4. In J/m² over the chosen one they had 0.05, 0.00, 0.06, 0.17 in r²SCAN+rVV10, roughly, and -0.01, 0.00, 0.09, 0.10 on PET-MAD."}, "top": {"outermost_cations_to_the_electrode's_first_plane_A": 2.32, "that_plane's_buckling_A": 0.11, "outermost_non-metals'_heights_beyond_those_cations_A": {"N": [-0.74, -0.74, -0.7, -0.35]}, "contacts_from_the_film_to_the_electrode": [{"pair": "Al–Si", "per_nm2": 8.1, "shortest_and_mean_A": [2.54, 2.65]}, {"pair": "Al–Co", "per_nm2": 2.7, "shortest_and_mean_A": [2.85, 2.85]}, {"pair": "Y–Si", "per_nm2": 10.7, "shortest_and_mean_A": [2.99, 3.14]}, {"pair": "Y–Co", "per_nm2": 8.1, "shortest_and_mean_A": [3.32, 3.35]}], "Bader_charge_of_the_electrode's_nearer_half_e_per_nm2": -4.75, "outermost_non-metals'_mean_Bader_charges_e": {"N": -2.27}, "search": "PET-MAD relaxed 192 structures, and DFT tried 4. In J/m² over the chosen one they had 0.01, 0.08, 0.00, 0.15 in r²SCAN+rVV10, roughly, and -0.13, -0.05, 0.00, 0.13 on PET-MAD."}}, "r²SCAN+rVV10_structure": {"formula": "Y8N32Al24Si18Co9", "cell_A": [[6.498, 0.0, 0.0], [-3.441, 5.734, 0.0], [2.755, -0.407, 29.875]], "only_these_atoms_are_printed": "those from 0.7 Å inside the outermost cations' planes to 3.7 Å outside", "atoms_x_y_z_A": "Si 2.46 2.81 -3.58; Si -0.52 1.01 -3.54; Co 4.74 2.88 -3.45; Co 1.42 4.80 -3.36; Co 1.51 0.96 -2.44; Si 3.88 1.04 -2.39; Si 0.19 3.17 -2.34; Si 3.56 4.49 -2.33; N 4.42 1.13 -0.71; N 3.24 3.82 -0.64; N -0.06 3.68 -0.60; N 1.68 1.04 -0.26; Al 4.74 2.87 -0.03; Al -0.29 5.67 -0.01; Al 1.65 2.88 -0.01; Y 6.25 0.12 0.05; N -1.67 2.88 17.31; N 3.01 5.65 17.65; Al -0.04 3.86 17.77; Al 4.91 0.97 17.96; Al 3.17 3.80 18.03; Y 1.76 1.04 18.27; Si 0.56 3.11 20.28; Si 3.96 1.18 20.31; Si -2.73 4.95 20.39; Co 2.76 3.06 20.75; Co -0.57 4.99 20.85; Co -0.35 1.17 20.88; Si 1.62 4.97 21.57; Si -1.56 3.04 21.66; Si 1.80 1.17 21.69"}}, "notes_on_the_results": {"doubts": ["In this stack, the bottom electrode's plane 3, counted from the film, slid over the next by 0.6 Å, out of its crystal's stacking.", "In this stack, the bottom electrode's plane 2, counted from the film, rearranged, with atoms 0.5 Å (rms) from its crystal's sites."]}, "run_times": ["r²SCAN+rVV10 relaxation of the film's bulk crystal in VASP (16 atoms): 2,706 s on 32 vCPUs (AMD EPYC).", "r²SCAN+rVV10, PBEsol, LDA, RPBE, TASK band edges of the film's bulk crystal in VASP (16 atoms): 97 s on 32 vCPUs (AMD EPYC).", "HSE06 band edges of the film's bulk crystal in VASP (16 atoms): 1,604 s on 32 vCPUs (AMD EPYC).", "r²SCAN+rVV10 Berry phases and PBEsol optical permittivity of the film's bulk crystal in VASP (16 atoms): 732 s on 32 vCPUs (AMD EPYC).", "r²SCAN+rVV10 relaxation of an electrode's bulk crystal in VASP (12 atoms): 708 s on 16 vCPUs (AMD EPYC).", "search for an interface's structure with the learned potential PET-MAD, 2 runs (59 atoms): 340 to 342 s each on 32 vCPUs (AMD EPYC).", "first relaxation of a capacitor with the learned potential PET-MAD, 8 runs (75 to 91 atoms): 14 to 21 s each on 8 vCPUs (AMD EPYC, Intel Xeon).", "r²SCAN+rVV10 relaxation of a capacitor in VASP, with steps from PET-MAD, 8 runs (75 to 91 atoms): 679 to 1,791 s each on 32 vCPUs (AMD EPYC, Intel Xeon).", "r²SCAN+rVV10 single point of a capacitor in VASP, with Bader charges by critic2 (91 atoms): 351 s on 32 vCPUs (Intel Xeon).", "PBEsol, LDA, RPBE single points of a capacitor in VASP (91 atoms): 436 s on 32 vCPUs (AMD EPYC).", "PBEsol single point of a capacitor in VASP (91 atoms): 373 s on 32 vCPUs (AMD EPYC).", "r²SCAN+rVV10 single point of a capacitor with spin in VASP (91 atoms): 733 s on 32 vCPUs (AMD EPYC).", "single points of a capacitor in VASP, with no result: 539 s on 32 vCPUs (AMD EPYC).", "r²SCAN+rVV10 band edges and Berry phase of a crystal that repeats the film's middle in VASP (16 atoms): 98 s on 32 vCPUs (Intel Xeon)."]}